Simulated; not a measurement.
{"material": "amorphous SiO₂/largely crystalline HfO₂ with an oxide layer of 75% Ta and 25% Ga", "family": "dipole layers between amorphous silica and largely crystalline hafnia", "design": {"dopant": "Ga", "codopant": "Ta", "share": 75}, "added_cations_1e14_per_cm2": {"Ga": 1.81, "Ta": 5.44}, "method": "Learned potentials made this structure. NEP89 quenched the two films, and PET-MAD relaxed them, and then, with every mass set to 25 u, melted the middle of the stack at 5000 K, held it at 3200 K for 4.5 ps, cooled it to 1400 K in 9 ps and then to 100 K, and relaxed it. r²SCAN at 500 eV (PAW, Γ point, dipole correction) then relaxed it for up to 12 steps, towards 0.12 eV/Å. Atoms tagged 0 stayed where the potentials put them, and those tagged 2 moved as one body. The undoped stacks' and crystalline oxides' values were calculated beforehand in the DFT code, with the same PAW files. A threshold shift is the vacuum step of a blank, which is the same stack with a layer of HfO₂, less this stack's.", "check_against_measurements": "This method missed its check: for six elements, differences between mean shifts were 0.32 V off, where 0.25 was allowed and predicting no change gives 0.44. That supports a large change's direction, and not its size. The other quantities are unchecked. No measured shift was compared for Ga.", "limits": "There is no silicon channel, gate metal or fixed charge, and the layer was put at the interface by hand. The potentials have no explicit long-range electrostatics. PET-MAD's energies favour large dipoles more than r²SCAN's do, so it probably exaggerates differences between layers. The slab's free faces can set its gap. The melt's height is fixed by an assumed volume for each oxide, which the added thickness mostly repeats.", "note": "This is one small glass. Its step scatters from glass to glass by 0.6 to 1.2 V, depending on the layer, so only the mean of many is a prediction. A state's shares are as the DFT code divides it among the atoms, and another division would give other shares.", "zero_of_the_shifts": "The blank only adds HfO₂ to HfO₂, which should shift nothing, yet its vacuum step lies 0.26 ± 0.05 V from that of the stack with no layer, for an unknown cause. So the zero of these shifts is unsure by about that much, and those from the blank were mostly more negative than the measured ones. This layer's mean shift is negative from the blank and positive from the stack with no layer, so the calculation doesn't show which way it moves a threshold.", "threshold_shift_of_all_cells_V": {"mean": -0.124, "standard_error": 0.075, "cells": 127, "mean_from_the_stack_with_no_layer": 0.145}, "r2SCAN": {"vacuum_step_hafnia_less_silica_eV": -0.14, "slab_gap_eV": 3.097, "highest_filled_state_shares": {"O": 0.95, "Si": 0.0, "Hf": 0.05, "Ta": 0.0, "Ga": 0.0}, "lowest_empty_state_shares": {"O": 0.36, "Si": 0.02, "Hf": 0.03, "Ta": 0.58, "Ga": 0.02}, "threshold_shift_V": -1.486, "largest_force_left_eV_per_angstrom": 0.097, "dopants": {"Ga": {"effective_coordination_number": 3.89, "oxygen_bond_angstrom": 1.841, "share_of_its_oxygens_on_Si": 0.33, "share_of_its_oxygens_on_Hf": 0.17}, "Ta": {"effective_coordination_number": 4.91, "oxygen_bond_angstrom": 1.923, "share_of_its_oxygens_on_Si": 0.24, "share_of_its_oxygens_on_Hf": 0.48}}, "Si_O_Si_bridges": 43, "oxygens_on_one_Si": 10, "O_O_bonds": 0}, "structure_from_the_learned_potentials": {"cell_angstrom": [10.5, 10.5, 30.0], "elements": "O O O Si O Si Si Si O O O O O O Si O Si Si O O O O O O Si O Si O O Si Si Si O Si O O O Si Si O O O O O O O O Si O O O Si O Si O O O O O O Si O Si O Si O Si O Si O Si O O O O O O O Hf O O O O O O Hf Hf Hf O Hf O Hf O O Hf O O O O O O O O O O Hf O O Hf O O O O Hf O Hf Hf O O O O Hf O Hf O O Hf O O O Hf Hf O O Hf Hf Hf Hf O Hf Hf O O Hf O O O Ta O O O Ta Ga O O Ta Ta O O O Ga O O Ta O O O O O Ta", "tags": "10100011111111100111100011000101010111110011101110101110000000100111000011211211212212221111122212121121122211221111222221211221111121222221222111111111111111111111111111", "positions_angstrom": [[5.976, 7.55, 11.648], [4.009, 0.845, 6.001], [9.792, 3.033, 12.98], [4.506, 9.771, 6.116], [3.148, 3.468, 6.468], [2.521, 4.906, 7.064], [3.435, 4.943, 10.003], [9.067, 2.981, 9.47], [5.036, 9.56, 12.829], [9.034, 8.272, 10.291], [6.686, 4.207, 12.55], [9.39, 0.753, 11.747], [2.376, 5.809, 10.833], [6.974, 1.612, 12.484], [3.956, 2.268, 14.532], [4.399, 2.02, 8.361], [7.486, 9.611, 6.307], [4.09, 2.158, 9.947], [2.331, 9.743, 12.405], [3.351, 0.855, 10.585], [7.535, 9.604, 12.448], [7.993, 0.663, 6.166], [10.472, 0.589, 6.55], [8.596, 8.468, 5.893], [6.168, 9.16, 11.705], [7.524, 6.038, 10.29], [9.773, 7.464, 6.449], [3.448, 8.718, 5.404], [9.188, 4.302, 8.578], [2.67, 0.836, 12.049], [3.411, 1.947, 7.063], [8.807, 6.764, 10.927], [0.634, 7.739, 5.559], [1.019, 6.577, 11.117], [2.069, 1.305, 7.721], [1.324, 1.646, 12.187], [10.144, 7.267, 14.988], [8.157, 0.564, 12.792], [9.937, 6.436, 13.612], [7.853, 3.126, 10.476], [2.666, 6.396, 6.356], [0.243, 10.16, 8.946], [8.728, 0.968, 14.27], [3.092, 3.397, 10.267], [0.821, 6.574, 12.746], [9.349, 5.873, 6.376], [5.929, 9.715, 10.176], [10.347, 2.064, 11.8], [1.086, 8.011, 10.328], [8.902, 1.745, 8.444], [5.416, 2.527, 10.73], [9.834, 4.478, 7.089], [4.92, 5.367, 10.494], [6.711, 2.925, 11.581], [10.403, 2.78, 10.362], [1.863, 9.152, 7.245], [10.144, 7.732, 8.025], [6.03, 9.548, 5.534], [9.42, 3.087, 6.284], [0.948, 4.583, 7.238], [9.185, 1.55, 6.844], [3.348, 5.159, 8.422], [5.995, 6.548, 10.369], [7.209, 9.273, 7.87], [2.166, 7.961, 6.13], [4.391, 3.854, 14.127], [10.374, 8.609, 9.384], [10.144, 5.896, 10.574], [1.078, 0.036, 7.606], [4.611, 9.432, 7.713], [5.838, 8.989, 8.668], [5.655, 7.423, 9.056], [8.004, 7.023, 16.577], [5.121, 7.473, 20.944], [1.645, 4.354, 24.543], [5.412, 4.763, 20.807], [8.827, 4.218, 16.604], [4.084, 0.844, 24.593], [1.597, 2.175, 17.082], [3.912, 6.068, 18.836], [1.68, 2.607, 22.586], [0.538, 0.978, 20.938], [1.644, 0.853, 24.54], [6.896, 7.848, 24.544], [5.392, 2.219, 19.127], [5.521, 4.348, 23.07], [0.273, 4.35, 23.068], [8.19, 6.097, 24.168], [8.138, 3.753, 20.146], [7.194, 1.85, 20.309], [5.119, 3.531, 17.002], [3.391, 6.086, 20.837], [3.132, 9.224, 19.212], [4.086, 4.346, 24.594], [5.521, 0.846, 23.071], [9.334, 0.849, 24.596], [1.747, 0.282, 17.512], [1.682, 9.598, 22.586], [4.617, 8.182, 16.88], [9.337, 4.348, 24.593], [2.885, 1.148, 20.102], [1.608, 6.27, 19.546], [9.653, 2.601, 22.778], [3.068, 4.179, 20.715], [6.749, 7.865, 18.813], [8.188, 9.596, 24.169], [9.658, 9.602, 22.78], [4.405, 2.596, 22.78], [10.212, 6.239, 20.378], [8.449, 0.505, 20.774], [6.931, 6.099, 22.584], [9.656, 6.099, 22.774], [1.84, 7.987, 17.183], [4.584, 4.039, 18.888], [0.569, 7.991, 21.0], [5.989, 1.85, 17.012], [8.187, 2.598, 24.17], [4.406, 9.595, 22.778], [6.932, 9.593, 22.587], [6.896, 4.35, 24.54], [1.646, 7.847, 24.537], [4.575, 0.241, 19.571], [1.682, 6.095, 22.581], [6.126, 6.843, 17.199], [4.457, 0.404, 17.509], [4.406, 6.096, 22.777], [0.27, 0.852, 23.07], [7.831, 2.264, 18.047], [0.796, 5.388, 16.895], [6.713, 0.061, 18.928], [1.184, 9.793, 20.15], [1.634, 2.739, 20.391], [9.338, 7.846, 24.59], [5.632, 0.816, 21.104], [0.273, 7.848, 23.065], [5.524, 7.846, 23.07], [2.937, 6.096, 24.166], [2.936, 2.598, 24.169], [4.086, 7.846, 24.594], [6.668, 6.373, 20.285], [2.938, 9.595, 24.168], [6.93, 2.597, 22.588], [6.893, 0.847, 24.54], [8.162, 9.336, 19.744], [8.459, 7.354, 20.605], [3.369, 5.63, 16.339], [2.643, 3.341, 18.394], [9.132, 2.834, 14.772], [5.171, 1.478, 15.203], [6.357, 5.314, 18.484], [3.654, 1.47, 13.144], [9.036, 3.65, 18.511], [6.292, 4.228, 14.315], [5.903, 5.837, 15.161], [10.016, 9.457, 19.094], [3.195, 9.436, 17.18], [3.489, 8.908, 13.61], [3.512, 7.066, 13.72], [9.482, 5.048, 14.465], [10.432, 2.328, 15.942], [4.097, 5.641, 14.73], [0.173, 2.744, 18.724], [0.265, 4.379, 20.954], [2.255, 6.27, 17.679], [3.056, 9.676, 15.205], [7.267, 2.976, 15.211], [9.426, 5.653, 18.572], [2.656, 2.388, 15.46], [8.753, 6.823, 12.566], [9.524, 5.984, 16.354]]}, "structure_after_r2SCAN": {"cell_angstrom": [10.5, 10.5, 30.0], "elements": "O O O Si O Si Si Si O O O O O O Si O Si Si O O O O O O Si O Si O O Si Si Si O Si O O O Si Si O O O O O O O O Si O O O Si O Si O O O O O O Si O Si O Si O Si O Si O Si O O O O O O O Hf O O O O O O Hf Hf Hf O Hf O Hf O O Hf O O O O O O O O O O Hf O O Hf O O O O Hf O Hf Hf O O O O Hf O Hf O O Hf O O O Hf Hf O O Hf Hf Hf Hf O Hf Hf O O Hf O O O Ta O O O Ta Ga O O Ta Ta O O O Ga O O Ta O O O O O Ta", "tags": "10100011111111100111100011000101010111110011101110101110000000100111000011211211212212221111122212121121122211221111222221211221111121222221222111111111111111111111111111", "positions_angstrom": [[6.04, 7.542, 11.636], [4.009, 0.845, 6.001], [9.807, 3.063, 12.919], [4.506, 9.771, 6.116], [3.148, 3.468, 6.468], [2.521, 4.906, 7.064], [3.459, 4.95, 10.004], [9.085, 2.979, 9.468], [5.07, 9.557, 12.807], [9.041, 8.269, 10.277], [6.708, 4.189, 12.541], [9.416, 0.757, 11.709], [2.409, 5.83, 10.825], [6.987, 1.577, 12.427], [3.975, 2.26, 14.5], [4.399, 2.02, 8.361], [7.486, 9.611, 6.307], [4.103, 2.163, 9.948], [2.355, 9.723, 12.353], [3.365, 0.854, 10.56], [7.581, 9.591, 12.445], [7.993, 0.663, 6.166], [10.472, 0.589, 6.55], [8.596, 8.468, 5.893], [6.21, 9.156, 11.703], [7.55, 6.027, 10.237], [9.773, 7.464, 6.449], [3.448, 8.718, 5.404], [9.188, 4.302, 8.578], [2.687, 0.814, 12.028], [3.411, 1.947, 7.063], [8.828, 6.749, 10.891], [0.634, 7.739, 5.559], [1.04, 6.582, 11.095], [2.069, 1.305, 7.721], [1.347, 1.636, 12.164], [10.138, 7.286, 14.936], [8.191, 0.564, 12.766], [9.94, 6.441, 13.577], [7.879, 3.132, 10.475], [2.666, 6.396, 6.356], [0.243, 10.16, 8.946], [8.753, 0.998, 14.227], [3.111, 3.407, 10.276], [0.828, 6.57, 12.718], [9.349, 5.873, 6.376], [5.95, 9.708, 10.172], [10.374, 2.066, 11.774], [1.104, 8.013, 10.299], [8.902, 1.745, 8.444], [5.443, 2.533, 10.699], [9.834, 4.478, 7.089], [4.947, 5.367, 10.483], [6.73, 2.915, 11.569], [10.437, 2.77, 10.327], [1.863, 9.152, 7.245], [10.144, 7.732, 8.025], [6.03, 9.548, 5.534], [9.42, 3.087, 6.284], [0.948, 4.583, 7.238], [9.185, 1.55, 6.844], [3.348, 5.159, 8.422], [6.027, 6.545, 10.357], [7.209, 9.273, 7.87], [2.166, 7.961, 6.13], [4.402, 3.841, 14.082], [10.378, 8.612, 9.382], [10.174, 5.897, 10.534], [1.078, 0.036, 7.606], [4.611, 9.432, 7.713], [5.838, 8.989, 8.668], [5.655, 7.423, 9.056], [7.968, 7.091, 16.482], [5.069, 7.56, 20.843], [1.581, 4.448, 24.45], [5.351, 4.855, 20.716], [8.796, 4.258, 16.559], [4.02, 0.939, 24.5], [1.574, 2.224, 17.012], [3.86, 6.119, 18.748], [1.616, 2.701, 22.493], [0.47, 1.075, 20.854], [1.58, 0.948, 24.446], [6.833, 7.942, 24.45], [5.318, 2.277, 19.08], [5.458, 4.442, 22.976], [0.21, 4.444, 22.974], [8.126, 6.191, 24.074], [8.071, 3.899, 20.095], [7.128, 1.973, 20.245], [5.135, 3.538, 16.933], [3.329, 6.156, 20.748], [3.069, 9.263, 19.127], [4.023, 4.441, 24.5], [5.458, 0.94, 22.977], [9.271, 0.944, 24.502], [1.698, 0.33, 17.409], [1.618, 9.692, 22.492], [4.552, 8.214, 16.779], [9.274, 4.443, 24.5], [2.802, 1.183, 20.012], [1.555, 6.348, 19.454], [9.589, 2.695, 22.684], [3.006, 4.257, 20.646], [6.692, 7.96, 18.733], [8.124, 9.69, 24.076], [9.594, 9.696, 22.686], [4.341, 2.69, 22.687], [10.172, 6.342, 20.296], [8.38, 0.629, 20.704], [6.868, 6.193, 22.491], [9.592, 6.193, 22.681], [1.79, 8.015, 17.074], [4.556, 4.104, 18.781], [0.538, 8.078, 20.908], [5.979, 1.832, 17.007], [8.123, 2.692, 24.077], [4.343, 9.69, 22.684], [6.869, 9.687, 22.493], [6.833, 4.445, 24.447], [1.582, 7.941, 24.444], [4.509, 0.288, 19.515], [1.619, 6.189, 22.488], [6.102, 6.932, 17.13], [4.406, 0.428, 17.461], [4.343, 6.19, 22.684], [0.207, 0.946, 22.977], [7.801, 2.357, 18.04], [0.756, 5.398, 16.836], [6.678, 0.177, 18.793], [1.145, 9.894, 20.09], [1.581, 2.824, 20.312], [9.274, 7.941, 24.496], [5.595, 0.868, 21.013], [0.21, 7.942, 22.972], [5.461, 7.94, 22.977], [2.874, 6.19, 24.072], [2.873, 2.692, 24.075], [4.023, 7.94, 24.5], [6.618, 6.456, 20.208], [2.874, 9.689, 24.074], [6.866, 2.691, 22.494], [6.83, 0.941, 24.447], [8.109, 9.455, 19.683], [8.416, 7.454, 20.519], [3.318, 5.61, 16.261], [2.616, 3.396, 18.317], [9.129, 2.889, 14.716], [5.194, 1.478, 15.174], [6.306, 5.404, 18.395], [3.68, 1.457, 13.108], [9.007, 3.744, 18.482], [6.284, 4.233, 14.305], [5.876, 5.855, 15.108], [9.958, 9.571, 19.045], [3.131, 9.471, 17.106], [3.511, 8.909, 13.579], [3.522, 7.07, 13.662], [9.476, 5.061, 14.419], [10.425, 2.368, 15.874], [4.078, 5.635, 14.673], [0.141, 2.814, 18.646], [0.202, 4.465, 20.848], [2.214, 6.299, 17.591], [3.057, 9.746, 15.134], [7.274, 2.974, 15.16], [9.381, 5.758, 18.482], [2.665, 2.388, 15.407], [8.76, 6.808, 12.522], [9.482, 6.032, 16.312]]}, "run_times": ["melt and quench of 2 cells with the learned potential PET-MAD, 64 runs (170 atoms): 2,412 to 5,219 s each on 4 vCPUs (AMD EPYC, Intel Xeon).", "r²SCAN relaxation, 128 runs (170 atoms): 120 to 754 s each on 16 vCPUs (AMD EPYC, Intel Xeon).", "HSE06 single point, 4 runs (170 atoms): 473 to 785 s each on 16 vCPUs (AMD EPYC, Intel Xeon)."]}